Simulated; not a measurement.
{"formula": "CuCo4GaS8", "space_group": "F-43m", "property": "second-order optical susceptibility", "method": {"name": "r²SCAN perturbation theory to third order, for the electrons at low frequency with the ions held", "program": "The DFT code, with our own scripts for the figures over directions", "known_error": "In our tests on CdTe, ZnGeP₂, GaAs and ZnO, whose gaps in r²SCAN are under 1.5 eV, the largest entries were 1.2, 1.2, 1.35 and 3.2 times those measured with infrared light (ZnO's by Zu et al., arXiv:2304.14532), and a smaller entry was far rougher."}, "notes": ["The response has local fields but no excitons, and keeps r²SCAN's own gap, which is about 0.9 eV on its k-mesh, though a mesh can miss the band edges.", "d is half of χ⁽²⁾, in Voigt's notation with x, y and z along a, b and c. Symmetry, and Kleinman's at low frequency, gives the entries that aren't listed, and all change sign in the inverted crystal.", "A powder's d is Kurtz and Perry's root mean square over orientations, which ignores phase matching. The largest d is a size, without its sign.", "Copper's filled 3d levels lie too high in r²SCAN, which often makes the gap far too narrow, so the electrons' response may be several times too large.", "A direction in square brackets is a lattice vector's.", "The remaining notes are on the crystal's structure and ground state.", "r²SCAN puts Cu's and Ag's filled d levels too high, so such a compound's gap is typically 0.6 to 1.1 eV too narrow, and can close."], "structure": {"cell": {"a": 9.534}, "sites": [["Cu", "4a", 0, 0, 0], ["Co", "16e", 0.6277, 0.6277, 0.6277], ["Ga", "4c", 0.25, 0.25, 0.25], ["S", "16e", 0.3886, 0.3886, 0.3886], ["S", "16e", 0.8615, 0.8615, 0.8615]], "relaxed_in": "r²SCAN", "starting_structure": "a guess, made by putting other elements into another crystal's structure, and relaxing or resizing it with learned potentials"}, "values": {"powder_d_pm_per_V": 23.3, "largest_d_with_pump_and_harmonic_polarised_alike_pm_per_V": 31.9, "light_polarised_for_that_d": "along [111]", "d_pm_per_V": {"d14": 27.6}, "refractive_index": 3.743, "miller_ratio_pm_per_V": 0.011}, "ground_state": {"method": "r²SCAN", "program": "dft", "energy_above_hull_meV_per_atom": 0, "magnetic_order": "none"}, "notes_on_the_results": {"notes": ["Miller's ratio is the powder's d over the cube of the mean linear susceptibility. The run bounds its own numerical error at 0.07 pm/V in an entry of d."]}, "run_times": {"this_property": ["r²SCAN DFPT Raman tensors and χ⁽²⁾ with their ground state (14 atoms, 4×4×4 k-mesh, 6×6×6 k-mesh for the density and further k-points of its own for the field's response): 60 s on 16 vCPUs (AMD EPYC)."]}}